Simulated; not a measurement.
{"formula": "Dy3WO6(BO3)", "space_group": "P6_3", "property": "elastic stiffness", "method": {"name": "r²SCAN, from the stresses under strains of about 1% with the atoms relaxed, at 0 K", "program": "our DFT code", "known_error": "In our tests of r²SCAN on semiconductors and insulators without moments, the bulk modulus was typically 6% from the measured one (167 crystals), and the shear modulus 4%, mostly too high (57)."}, "notes": ["The constants are the independent ones, in Voigt's notation, with x along a and y in the plane of a and b.", "The first three moduli are a polycrystal's, as Hill's means of Reuss's and Voigt's bounds, and they give the sound speeds and the Debye temperature. The hydrostatic bulk modulus is a single crystal's, in the limit of zero pressure. The minimum conductivity is Cahill's estimate of what vibrations alone would carry in the same solid fully disordered, at high temperature, and isn't the crystal's.", "An elastically stable crystal can still have unstable vibrations.", "With 4f held in the core, any softening from those electrons' order or their response to a strain is left out. In our tests on 19 such crystals of trivalent lanthanides, eight of them elements, the bulk modulus was typically 4% from the measured one.", "The values leave out spin–orbit coupling.", "The remaining notes are on the crystal's structure and ground state.", "Dy is calculated as trivalent, with its 4f electrons held in the core, so their moment and levels are left out. Its PAW file is pslibrary's, regenerated with an added f projector that was set by agreement with VASP.", "The gap in r²SCAN is usually too narrow, but the 4f levels that are left out, above all Pr's and Tb's, can really lie inside a wide gap, and make the real one narrower still.", "The ground state's values with spin–orbit coupling are our DFT code's without it, plus the changes that VASP finds in r²SCAN, since our DFT code can't add it with our PAW files that hold 4f electrons in the core."], "values": {"bulk_modulus_GPa": 138, "shear_modulus_GPa": 68.0, "young_modulus_GPa": 175, "poisson_ratio": 0.29, "elastically_stable": true, "elastic_constants_GPa": {"C11": 231, "C12": 89.7, "C13": 86.6, "C33": 254, "C44": 60.3}, "density_g_per_cm3": 8.33, "hydrostatic_bulk_modulus_GPa": 138, "bulk_modulus_bounds_GPa": [138, 138], "shear_modulus_bounds_GPa": [67.5, 68.4], "universal_anisotropy_index": 0.06, "bulk_over_shear_modulus": 2.03, "young_moduli_along_x_y_z_GPa": [183, 183, 207], "linear_compressibilities_along_x_y_z_per_TPa": [2.52, 2.52, 2.21], "longitudinal_sound_speed_km_per_s": 5.24, "transverse_sound_speed_km_per_s": 2.86, "mean_sound_speed_km_per_s": 3.19, "debye_temperature_K": 417, "minimum_lattice_thermal_conductivity_W_per_m_K": 1.2}, "structure": {"cell": {"a": 8.443, "c": 5.335}, "sites": [["Dy", "6c", 0.083, 0.358, 0], ["W", "2b", "1/3", "2/3", 0.458], ["B", "2a", 0, 0, 0.3348], ["O", "6c", 0.0543, 0.182, 0.3444], ["O", "6c", 0.1328, 0.6183, 0.2234], ["O", "6c", 0.1974, 0.7321, 0.6661]], "relaxed_in": "r²SCAN", "starting_structure": "a calculated one from the Materials Project"}, "ground_state": {"method": "r²SCAN", "program": "our DFT code", "energy_above_hull_meV_per_atom": 9, "magnetic_order_without_4f_moments": "none"}, "run_times": {"this_property": ["Our DFT code, r²SCAN relaxation in a fixed cell for the elastic constants, 5 runs (28 atoms, 96 k-points): from 12 s (1 step) to 2.1 min (6 steps) on 16 vCPUs, summing to 5.3 min."]}}